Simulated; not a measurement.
{"formula": "CdCr2PaO8", "space_group": "I-4m2", "property": "refractive index and optical absorption", "method": {"name": "r²SCAN+U by independent particles, moved to HSE06's gap, without excitons, local fields, phonons or spin–orbit coupling", "program": "dft", "known_error": "We have no test on magnets, and in our tests on 54 other crystals with direct gaps over 1.2 eV, it missed the refractive index measured below the gap by 3% on average."}, "notes": ["HSE06 can hold up moments and open a false gap in a compound that is really a metal, as many with one d electron or a mixed valence are.", "The onsets share the error of HSE06's gap. In our tests on 44 magnetic insulators of 3d metals, HSE06 missed the measured gap, mostly an edge of absorption, by 0.7 eV on average, and was usually too wide.", "Coordinates of k are in the reciprocal axes of the conventional cell.", "The remaining notes are on the crystal's structure and ground state.", "Few compounds of Pa have been made, so a missing competing phase is likelier than usual.", "r²SCAN+U can choose the wrong magnetic order, or give one to a crystal that really has none."], "caution": "Some of these results are doubtful; see the notes after them.", "structure": {"cell": {"a": 7.023, "c": 6.405}, "sites": [["Cd", "2a", 0, 0, 0], ["Cr", "2b", 0, 0, 0.5], ["Cr", "2c", 0, 0.5, 0.25], ["Pa", "2d", 0, 0.5, 0.75], ["O", "8i", 0.1979, 0, 0.3317], ["O", "8i", 0.318, 0, 0.9242]], "relaxed_in": "r²SCAN+U (U = 1 eV on Cr)", "starting_structure": "a calculated one from the Alexandria database"}, "values": {"refractive_index_at_long_wavelengths": 2.25, "electronic_permittivity": 5.05, "refractive_index_at_589_nm": 2.42, "refractive_index_at_589_nm_by_polarisation": {"across c": 2.31, "along c": 2.63}, "birefringence_at_long_wavelengths": 0.209, "birefringence_at_589_nm": 0.322, "abbe_number": null, "onset_of_direct_absorption_at_1_per_μm_eV": 2.54, "onset_above_band_gap_eV": 0.64, "onset_of_direct_absorption_at_10_per_μm_eV": 2.66, "direct_absorption_at_589_nm_per_μm": 0.11, "efficiency_of_an_ideal_solar_cell_0.5_μm_thick_by_direct_absorption_percent": 9.8}, "ground_state": {"method": "r²SCAN+U", "program": "dft", "energy_above_hull_meV_per_atom": 126, "magnetic_order": "ferromagnetic"}, "notes_on_the_results": {"notes": ["Every transition is moved up by 1.71 eV, which makes the least direct gap 1.94 eV, as in HSE06. The band gap in HSE06 is 1.90 eV, and without phonons nothing is absorbed between the two.", "The transition across r²SCAN+U's least direct gap, at the zone-boundary point k = (0.5, 0.5, 0.5), is forbidden or nearly so: its Kane energy 2|p|²/m is under 0.01 eV. No transition at that point up to 3.0 eV higher has a mean Kane energy of 1 eV.", "Direct absorption that is under 1 per μm, but can still matter in a thick piece, begins at the least direct gap of 1.94 eV.", "Some polarisation reaches 1 per μm at 2.53 eV, and at 2.62 eV all of them do, a spread of 0.09 eV. By axis, it is first reached at 2.53 eV across c and 2.62 eV along c.", "Up to 9 eV, the mean ε₂, smoothed by 0.1 eV, has 5 peaks, of which the lowest in energy and the most prominent are 2.9 at 2.7 eV, 2.9 at 4.5 eV, 5.0 at 6.2 eV and 6.2 at 7.5 eV.", "Light of 589 nm lies above the direct gap, so the index there is the real part of a complex one, which we haven't tested and which can change fast with the wavelength. The mean index rises by 0.4093 from 656 to 486 nm, for an Abbe number of 3.5, which doesn't count, since the crystal absorbs at or near those wavelengths.", "Sunlight (AM1.5G) offers 16.9 mA/cm² above the band gap of 1.90 eV, of which a film 500 nm thick on a mirror, with no reflection at its front, absorbs 6.7. With only the radiative loss of a perfect absorber with that gap, a film's efficiency would be 9.8%. That is as uncertain as the absorption near the edge.", "The shift exceeds the gap that it corrects, so the strength of the absorption near the edge is uncertain. Where that absorption is strong, the index is uncertain too, even at long wavelengths. In a magnet one shift for all transitions is crude, and those within an ion's own shell, which colour many such crystals, are missing. If p, d or f levels of Pa form a band edge, spin–orbit coupling mixes them, which can brighten a weak or forbidden transition, though not one that parity forbids, and can shrink the spread between polarisations. r²SCAN+U misplaces the f levels of Pa, so the transitions from or to them are unreliable.", "The remaining notes are on the crystal's structure and ground state.", "The gap depends on the magnetic order: on the k-points of the final runs in r²SCAN+U, an order with opposed spins at +3.8 meV per Cr has a gap about 0.3 eV wider than the given order's.", "In our tests on oxides of tetravalent or pentavalent Cr, so narrow a gap in r²SCAN with a U was typically a quarter of HSE06's. So it may be several times too narrow, though the only one that we could set against measurement was too wide."]}, "run_times": {"this_property": ["HSE06 single point with band energies (12 atoms, 45 k-points, bands at 4 k-points, spin-polarised): 15 min on 16 vCPUs (Intel Xeon).", "r²SCAN+U single point with independent-particle optics, 2 runs (12 atoms, 256 k-points, spin-polarised): 2.5 min (1 k-point for the optics, 37 empty bands) and 19 min (58 empty bands, k·p interpolation between the k-points) on 4 vCPUs (Intel Xeon).", "Together these used 5.4 vCPU-hours."]}}